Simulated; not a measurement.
{"material": "amorphous Zn₀.₉Ti₀.₁O₁.₁ on monolayer MoS₂", "family": "amorphous insulators on monolayer channels", "design": {"channel": "MoS2", "host": "Zn", "guest": "Ti", "share": 0.1, "nitrogen": 0}, "what": "one periodic stack of amorphous Zn₀.₉Ti₀.₁O₁.₁ and monolayer MoS₂, with two interfaces", "formula": "Mo12Ti7Zn63H8O81S24", "method": "A stack is periodic, with one perfect trigonal prismatic sheet of 12 formula units between the two faces of a film of the insulator. The film was melted and quenched alone by the learned potential PET-MAD, with every mass set to 25 u, and four hydrogens on each face, which extra anions balance (two H₂O in an oxide). Restraints kept it within 21 Å, the anions apart, and each hydrogen on an anion near its face. That potential, with D3's dispersion, laid the sheet on the film and set the stack's height. Then r²SCAN+rVV10 relaxed its atoms for up to about eight steps at Γ, and r²SCAN at one other k-point lined up the sheet and the film's middle by the potentials at their atoms. The insulator's edges are medians over 6 cells of the glass alone, which PET-MAD quenched and r²SCAN relaxed. They are from PBE0 with 1/ε∞ of exact exchange, in one snapshot of PET-MAD's zero-point and 300 K vibrations. The sheet is cut from the 2H crystal, as r²SCAN+rVV10 relaxes that. Its edges are the free sheet's in HSE06, each moved as spin–orbit coupling moves r²SCAN's. The code is our DFT code, but for the crystal, the spin–orbit shifts and the glass's ε∞, which are VASP's.", "check_against_measurements": {"summary": "This method failed its check, against 20 barriers for holes by photoemission on MoS₂ and WS₂ of one or more layers. A change of insulator was 1.31 eV off (root mean square), where 0.5 was allowed and predicting no change gives 1.28. The values were 1.0 eV off, and the worst, one each of TiO₂ and ZnO, 2.5 eV. Three changes of channel on silica were 0.95 eV off, against 0.57. Six conduction edges by internal photoemission were from 0.4 eV too low to 1.4 eV too high. These figures are from before hydrogen was tethered to the anions in the melt. The channel's gap, which the barrier for electrons subtracts, is unchecked, as are the density, the permittivity and the bonds.", "properties": {}}, "caveats": ["The barriers rest on the dipoles of the film's faces, which the potential and the assumed amount of hydrogen set, and the standard errors leave that out. The potential feels no long-range field, and nothing keeps a film unpolarised. So a stack's barriers are for the film's middle, between faces whose own can differ by 2 eV. An insulator that is grown on a sheet may meet it quite differently, and its screening of the sheet's gap isn't included.", "A stack has a gap if r²SCAN gives it over 0.3 eV at its one k-point. The others are averaged in, and the mean is unsound if they are the majority.", "By our own rule, a cell is partly crystallised if its cations' strongest Bragg peak is over half a perfect crystal's. Glassy ones have 0.15 to 0.4 of it, and some lie between.", "The hybrid's gaps of these glasses can miss those of real films by about 2 eV either way. Silica's is 9.9 eV against a measured 8.9 (Afanas'ev and Stesmans, 2000).", "The quick quench leaves defects in some films, such as molecules of water, or silicon with under four anions."], "against_photoemission": "This very pair wasn't compared. In the check's ZnO on multilayer MoS₂, the barrier for holes is 2.50 eV below one group's measured value. This design may miss by another amount.", "this_stack": {"electron_barrier_ev": 0.498, "hole_barrier_ev": 0.794, "r2scan_gap_at_one_k_point_ev": 1.555}, "mean_of_all_stacks": {"electron_barrier_ev": 0.715, "hole_barrier_ev": 0.578, "percent_with_a_gap": 100.0}, "partly_crystallised": false, "strongest_bragg_peak_of_the_cations": 0.199, "closest_pair_across_without_hydrogen": {"atoms": "S–Zn", "angstrom": 2.63}, "hydrogens_on_no_anion": 0, "oxygens_with_two_or_more_hydrogens": 0, "quench_ps": 16.5, "structure_from_learned_potential": {"lattice_angstrom": [[11.0, 0.0, 0.0], [-5.5, 9.526, 0.0], [0.0, 0.0, 26.165]], "sites_fractional": [["Mo", 0.1842, 0.6664, 0.0578], ["S", 0.85, 0.3352, 0.9969], ["S", 0.8505, 0.3321, 0.1154], ["Mo", 0.3481, 0.9977, 0.0565], ["S", 0.0181, 0.6677, 0.9995], ["S", 0.0165, 0.6659, 0.1171], ["Mo", 0.1836, 0.1668, 0.0554], ["S", 0.8494, 0.832, 0.9978], ["S", 0.8483, 0.8343, 0.1171], ["Mo", 0.3494, 0.5004, 0.0556], ["S", 0.0153, 0.1662, 0.9966], ["S", 0.019, 0.1681, 0.1148], ["Mo", 0.5155, 0.8326, 0.0569], ["S", 0.1832, 0.5019, 0.9969], ["S", 0.1849, 0.4994, 0.1158], ["Mo", 0.5153, 0.334, 0.0563], ["S", 0.1797, 0.9955, 0.9977], ["S", 0.1837, 0.0022, 0.1159], ["Mo", 0.6818, 0.6663, 0.0573], ["S", 0.3498, 0.3337, 0.996], ["S", 0.3484, 0.3346, 0.1148], ["Mo", 0.8491, 0.9995, 0.0566], ["S", 0.5172, 0.6675, 0.9969], ["S", 0.514, 0.6652, 0.1161], ["Mo", 0.6844, 0.1664, 0.0559], ["S", 0.3476, 0.8309, 0.9978], ["S", 0.3502, 0.8341, 0.1171], ["Mo", 0.8489, 0.4997, 0.0574], ["S", 0.5169, 0.1663, 0.9976], ["S", 0.5163, 0.1666, 0.1145], ["Mo", 0.0153, 0.8328, 0.058], ["S", 0.6821, 0.5004, 0.9982], ["S", 0.681, 0.4991, 0.1167], ["Mo", 0.0177, 0.3345, 0.056], ["S", 0.6823, 0.9987, 0.9968], ["S", 0.6829, 0.0008, 0.116], ["O", 0.0873, 0.7046, 0.76], ["Zn", 0.0848, 0.198, 0.2495], ["Zn", 0.1693, 0.715, 0.4612], ["Zn", 0.4674, 0.8344, 0.8379], ["Ti", 0.4205, 0.6871, 0.4892], ["Zn", 0.6757, 0.1431, 0.7985], ["O", 0.7685, 0.535, 0.8027], ["Zn", 0.3678, 0.4074, 0.3134], ["O", 0.7865, 0.8954, 0.6082], ["O", 0.4473, 0.3587, 0.5549], ["Zn", 0.2613, 0.1817, 0.8523], ["Zn", 0.5649, 0.5712, 0.3976], ["O", 0.1072, 0.5792, 0.4056], ["Zn", 0.5551, 0.3523, 0.6139], ["O", 0.8958, 0.9554, 0.4931], ["Zn", 0.5982, 0.4337, 0.5016], ["Zn", 0.8816, 0.1326, 0.7107], ["O", 0.8281, 0.5436, 0.2713], ["O", 0.8256, 0.8432, 0.8406], ["O", 0.3055, 0.9228, 0.5758], ["O", 0.3284, 0.8165, 0.373], ["O", 0.4769, 0.6738, 0.5527], ["O", 0.4369, 0.1245, 0.4923], ["Zn", 0.5143, 0.1393, 0.8896], ["Ti", 0.7015, 0.0959, 0.3508], ["Zn", 0.3861, 0.4888, 0.588], ["Ti", 0.2389, 0.3739, 0.7123], ["O", 0.5024, 0.3451, 0.3144], ["O", 0.6204, 0.0754, 0.5551], ["O", 0.3477, 0.6414, 0.8292], ["O", 0.4042, 0.0169, 0.2773], ["Zn", 0.7505, 0.7832, 0.4644], ["O", 0.6908, 0.2351, 0.8621], ["O", 0.0104, 0.0072, 0.3914], ["O", 0.715, 0.639, 0.5147], ["Zn", 0.6044, 0.3399, 0.3738], ["O", 0.1838, 0.3041, 0.7823], ["O", 0.9273, 0.989, 0.7314], ["O", 0.2572, 0.2143, 0.6956], ["O", 0.2826, 0.5268, 0.4661], ["O", 0.241, 0.3888, 0.2557], ["Zn", 0.9231, 0.747, 0.2767], ["Zn", 0.8795, 0.3985, 0.4388], ["Zn", 0.5685, 0.8958, 0.7131], ["O", 0.0767, 0.8072, 0.8637], ["O", 0.5651, 0.223, 0.7594], ["O", 0.4371, 0.378, 0.8455], ["Zn", 0.5445, 0.5881, 0.6928], ["Zn", 0.1786, 0.6167, 0.7996], ["Zn", 0.3997, 0.9816, 0.6433], ["Zn", 0.5742, 0.3966, 0.786], ["O", 0.6199, 0.5633, 0.6289], ["Zn", 0.7382, 0.05, 0.6064], ["O", 0.0422, 0.7409, 0.3351], ["Zn", 0.1012, 0.7602, 0.6871], ["Zn", 0.8972, 0.6227, 0.5137], ["O", 0.7047, 0.0805, 0.6783], ["Zn", 0.3694, 0.4925, 0.8074], ["O", 0.7719, 0.4129, 0.4955], ["O", 0.0126, 0.4491, 0.8271], ["Zn", 0.2461, 0.9178, 0.8968], ["Zn", 0.369, 0.2089, 0.4446], ["O", 0.1823, 0.1512, 0.4714], ["O", 0.4537, 0.4566, 0.7472], ["O", 0.0645, 0.8519, 0.2253], ["O", 0.9651, 0.7553, 0.5741], ["O", 0.3001, 0.0946, 0.3823], ["Zn", 0.9457, 0.922, 0.5623], ["O", 0.871, 0.2025, 0.7775], ["Zn", 0.6709, 0.2419, 0.6937], ["O", 0.0757, 0.482, 0.3185], ["Zn", 0.8442, 0.2583, 0.2282], ["Zn", 0.2356, 0.0114, 0.2472], ["O", 0.0178, 0.436, 0.2168], ["O", 0.8108, 0.4596, 0.3825], ["O", 0.3372, 0.1206, 0.9048], ["O", 0.2152, 0.3169, 0.3675], ["Zn", 0.2479, 0.2299, 0.5367], ["O", 0.2646, 0.699, 0.2742], ["O", 0.7635, 0.7198, 0.3949], ["O", 0.8992, 0.7129, 0.6849], ["O", 0.0186, 0.7624, 0.4557], ["Zn", 0.1553, 0.4254, 0.4069], ["O", 0.8538, 0.4138, 0.705], ["O", 0.1956, 0.3722, 0.5607], ["O", 0.7591, 0.4163, 0.604], ["O", 0.5224, 0.3999, 0.4309], ["O", 0.0775, 0.5962, 0.5224], ["Zn", 0.1128, 0.1068, 0.7538], ["Zn", 0.4788, 0.7753, 0.3759], ["Zn", 0.8238, 0.6109, 0.6213], ["Zn", 0.8728, 0.4309, 0.3156], ["O", 0.3689, 0.8253, 0.4856], ["O", 0.5709, 0.8127, 0.2288], ["Zn", 0.662, 0.7095, 0.5757], ["Zn", 0.106, 0.4374, 0.5156], ["O", 0.3481, 0.5087, 0.6594], ["Zn", 0.4511, 0.8733, 0.2605], ["O", 0.4105, 0.8292, 0.6717], ["Zn", 0.8286, 0.9007, 0.3583], ["Zn", 0.0246, 0.2769, 0.8295], ["O", 0.8024, 0.8296, 0.2879], ["O", 0.102, 0.6194, 0.6391], ["O", 0.1417, 0.0919, 0.291], ["Zn", 0.0558, 0.2449, 0.608], ["O", 0.7972, 0.0479, 0.395], ["O", 0.8919, 0.2586, 0.5912], ["Ti", 0.1687, 0.132, 0.3589], ["O", 0.4248, 0.9338, 0.884], ["Ti", 0.1647, 0.6793, 0.3424], ["Zn", 0.8729, 0.698, 0.8542], ["Zn", 0.8712, 0.5838, 0.7411], ["Zn", 0.7561, 0.8838, 0.7799], ["O", 0.9909, 0.3132, 0.4559], ["O", 0.19, 0.518, 0.7344], ["Zn", 0.83, 0.8451, 0.6774], ["Zn", 0.0674, 0.9539, 0.4593], ["O", 0.555, 0.7396, 0.439], ["O", 0.5901, 0.9187, 0.3243], ["O", 0.4964, 0.1856, 0.6549], ["O", 0.6094, 0.9412, 0.7876], ["Zn", 0.5133, 0.2307, 0.2617], ["Zn", 0.5943, 0.7193, 0.2866], ["O", 0.0587, 0.2816, 0.6805], ["Zn", 0.9072, 0.6668, 0.3937], ["O", 0.9062, 0.1226, 0.2219], ["Zn", 0.2714, 0.6376, 0.6728], ["Zn", 0.1836, 0.0639, 0.6443], ["Zn", 0.3996, 0.0116, 0.353], ["Zn", 0.9415, 0.1182, 0.45], ["O", 0.677, 0.2734, 0.2199], ["Zn", 0.8348, 0.4237, 0.8524], ["Zn", 0.984, 0.398, 0.7497], ["Zn", 0.3794, 0.1417, 0.7267], ["O", 0.6565, 0.7762, 0.7176], ["O", 0.8286, 0.5504, 0.9029], ["O", 0.473, 0.6065, 0.3396], ["Zn", 0.9343, 0.4265, 0.6355], ["O", 0.5874, 0.151, 0.3803], ["Ti", 0.163, 0.5062, 0.2565], ["Zn", 0.1437, 0.8721, 0.7966], ["Ti", 0.4425, 0.9936, 0.5264], ["O", 0.2323, 0.9569, 0.6849], ["O", 0.2429, 0.0681, 0.7893], ["O", 0.0726, 0.1583, 0.8692], ["O", 0.805, 0.2319, 0.3049], ["Zn", 0.7545, 0.2854, 0.5499], ["O", 0.3613, 0.1877, 0.2113], ["O", 0.1035, 0.0968, 0.5885], ["Zn", 0.1383, 0.7359, 0.5777], ["Zn", 0.7651, 0.9418, 0.2324], ["H", 0.7842, 0.4941, 0.2401], ["H", 0.6416, 0.2573, 0.1853], ["H", 0.0734, 0.7917, 0.2008], ["H", 0.3353, 0.2593, 0.2116], ["H", 0.0563, 0.153, 0.9056], ["H", 0.4773, 0.4046, 0.8792], ["H", 0.9057, 0.5841, 0.9266], ["H", 0.8995, 0.9303, 0.8548]]}, "structure_after_r2scan": {"lattice_angstrom": [[11.0, 0.0, 0.0], [-5.5, 9.526, 0.0], [0.0, 0.0, 26.165]], "sites_fractional": [["Mo", 0.1991, 0.6366, 0.0561], ["S", 0.8656, 0.3048, 0.995], ["S", 0.8642, 0.3013, 0.1144], ["Mo", 0.3643, 0.968, 0.0546], ["S", 0.0326, 0.6362, 0.9971], ["S", 0.031, 0.6364, 0.1157], ["Mo", 0.1997, 0.1374, 0.0538], ["S", 0.8651, 0.8026, 0.9954], ["S", 0.8638, 0.8034, 0.1153], ["Mo", 0.3652, 0.4712, 0.0541], ["S", 0.0314, 0.137, 0.9952], ["S", 0.0346, 0.1372, 0.1141], ["Mo", 0.5321, 0.8038, 0.055], ["S", 0.1977, 0.4712, 0.9951], ["S", 0.1997, 0.4693, 0.1149], ["Mo", 0.5306, 0.3037, 0.055], ["S", 0.1963, 0.9659, 0.9955], ["S", 0.1996, 0.9715, 0.1142], ["Mo", 0.6979, 0.6364, 0.0551], ["S", 0.3658, 0.3052, 0.9943], ["S", 0.364, 0.3055, 0.1132], ["Mo", 0.8653, 0.9699, 0.055], ["S", 0.5329, 0.638, 0.9948], ["S", 0.531, 0.6366, 0.1146], ["Mo", 0.6991, 0.1364, 0.0543], ["S", 0.3642, 0.8009, 0.9954], ["S", 0.3663, 0.8039, 0.1155], ["Mo", 0.8636, 0.4692, 0.0557], ["S", 0.5314, 0.1366, 0.9952], ["S", 0.5309, 0.1353, 0.1135], ["Mo", 0.0309, 0.8027, 0.0558], ["S", 0.6969, 0.4688, 0.9959], ["S", 0.6966, 0.4698, 0.1153], ["Mo", 0.0321, 0.3039, 0.055], ["S", 0.6988, 0.9695, 0.9948], ["S", 0.6992, 0.9706, 0.1145], ["O", 0.0809, 0.7122, 0.7613], ["Zn", 0.0842, 0.206, 0.2489], ["Zn", 0.1648, 0.7183, 0.4614], ["Zn", 0.459, 0.8464, 0.839], ["Ti", 0.417, 0.6921, 0.4898], ["Zn", 0.6714, 0.1541, 0.799], ["O", 0.761, 0.5435, 0.8038], ["Zn", 0.3666, 0.4126, 0.314], ["O", 0.781, 0.9021, 0.6089], ["O", 0.4417, 0.3626, 0.5549], ["Zn", 0.256, 0.1956, 0.8511], ["Zn", 0.5624, 0.5774, 0.3977], ["O", 0.1085, 0.5838, 0.4051], ["Zn", 0.5498, 0.3585, 0.6142], ["O", 0.8911, 0.9595, 0.4934], ["Zn", 0.5939, 0.4397, 0.5021], ["Zn", 0.8758, 0.1403, 0.7109], ["O", 0.8292, 0.5485, 0.2712], ["O", 0.8131, 0.8511, 0.8425], ["O", 0.2992, 0.9295, 0.5763], ["O", 0.3267, 0.8232, 0.3731], ["O", 0.4723, 0.6784, 0.5532], ["O", 0.426, 0.1265, 0.4912], ["Zn", 0.5084, 0.1499, 0.8894], ["Ti", 0.7041, 0.1018, 0.3511], ["Zn", 0.3817, 0.4932, 0.5884], ["Ti", 0.2349, 0.3823, 0.7128], ["O", 0.5039, 0.3535, 0.3146], ["O", 0.6127, 0.0805, 0.5549], ["O", 0.3419, 0.6522, 0.8311], ["O", 0.4045, 0.0232, 0.2785], ["Zn", 0.7469, 0.788, 0.4643], ["O", 0.687, 0.2446, 0.8634], ["O", 0.0121, 0.0044, 0.3902], ["O", 0.7103, 0.6447, 0.515], ["Zn", 0.6012, 0.3444, 0.375], ["O", 0.1799, 0.312, 0.7832], ["O", 0.9202, 0.9957, 0.7327], ["O", 0.2494, 0.2206, 0.6962], ["O", 0.2797, 0.5301, 0.4677], ["O", 0.2405, 0.395, 0.2563], ["Zn", 0.921, 0.7521, 0.2771], ["Zn", 0.8749, 0.4026, 0.4398], ["Zn", 0.5621, 0.9044, 0.7139], ["O", 0.0694, 0.8211, 0.8639], ["O", 0.5596, 0.2322, 0.7603], ["O", 0.4332, 0.3918, 0.8458], ["Zn", 0.5389, 0.5978, 0.693], ["Zn", 0.1732, 0.6262, 0.8005], ["Zn", 0.3954, 0.9882, 0.6438], ["Zn", 0.5663, 0.4047, 0.7864], ["O", 0.6142, 0.569, 0.6294], ["Zn", 0.73, 0.0554, 0.607], ["O", 0.0398, 0.745, 0.3358], ["Zn", 0.0957, 0.766, 0.6879], ["Zn", 0.8918, 0.6272, 0.5148], ["O", 0.6984, 0.0885, 0.6787], ["Zn", 0.3653, 0.5058, 0.8074], ["O", 0.767, 0.418, 0.4959], ["O", 0.0072, 0.4573, 0.8277], ["Zn", 0.2366, 0.9339, 0.8984], ["Zn", 0.3605, 0.2179, 0.4453], ["O", 0.172, 0.1567, 0.4713], ["O", 0.4463, 0.465, 0.7474], ["O", 0.0677, 0.8496, 0.2258], ["O", 0.9587, 0.7598, 0.5749], ["O", 0.3028, 0.1069, 0.3817], ["Zn", 0.9404, 0.9271, 0.5631], ["O", 0.8654, 0.2113, 0.7776], ["Zn", 0.6653, 0.2504, 0.6944], ["O", 0.0722, 0.4868, 0.3176], ["Zn", 0.8473, 0.2685, 0.2274], ["Zn", 0.2348, 0.0142, 0.2479], ["O", 0.0215, 0.4457, 0.2146], ["O", 0.8081, 0.464, 0.3831], ["O", 0.3343, 0.1381, 0.9048], ["O", 0.21, 0.32, 0.3672], ["Zn", 0.2409, 0.235, 0.5372], ["O", 0.264, 0.7051, 0.2746], ["O", 0.7604, 0.7254, 0.3945], ["O", 0.8939, 0.7202, 0.686], ["O", 0.0146, 0.7663, 0.4563], ["Zn", 0.1537, 0.4286, 0.4083], ["O", 0.8485, 0.422, 0.7057], ["O", 0.1903, 0.3773, 0.562], ["O", 0.754, 0.4219, 0.6045], ["O", 0.5184, 0.4058, 0.4311], ["O", 0.0732, 0.6022, 0.523], ["Zn", 0.1062, 0.114, 0.7544], ["Zn", 0.4748, 0.7799, 0.377], ["Zn", 0.8182, 0.6159, 0.6228], ["Zn", 0.8697, 0.4342, 0.3166], ["O", 0.3635, 0.8292, 0.4863], ["O", 0.571, 0.8218, 0.2288], ["Zn", 0.6577, 0.7164, 0.5763], ["Zn", 0.1022, 0.4441, 0.517], ["O", 0.343, 0.5155, 0.6595], ["Zn", 0.4512, 0.8803, 0.2618], ["O", 0.4066, 0.8345, 0.6708], ["Zn", 0.8298, 0.9073, 0.3581], ["Zn", 0.0187, 0.2854, 0.8296], ["O", 0.8023, 0.8373, 0.2873], ["O", 0.095, 0.6248, 0.6397], ["O", 0.1398, 0.097, 0.2895], ["Zn", 0.0503, 0.2494, 0.6092], ["O", 0.8063, 0.0598, 0.3943], ["O", 0.886, 0.2629, 0.5917], ["Ti", 0.1659, 0.1356, 0.3578], ["O", 0.4136, 0.9435, 0.8856], ["Ti", 0.1633, 0.6844, 0.3423], ["Zn", 0.8648, 0.7086, 0.8535], ["Zn", 0.8647, 0.5912, 0.7422], ["Zn", 0.7482, 0.8936, 0.7808], ["O", 0.988, 0.32, 0.4572], ["O", 0.1864, 0.5259, 0.7355], ["Zn", 0.824, 0.8518, 0.6785], ["Zn", 0.062, 0.9572, 0.4595], ["O", 0.5518, 0.7449, 0.4396], ["O", 0.5913, 0.9225, 0.3255], ["O", 0.49, 0.1924, 0.6557], ["O", 0.6008, 0.9512, 0.7882], ["Zn", 0.5137, 0.2363, 0.2628], ["Zn", 0.594, 0.7307, 0.2882], ["O", 0.0526, 0.2905, 0.6812], ["Zn", 0.9039, 0.6719, 0.3938], ["O", 0.9075, 0.1305, 0.2195], ["Zn", 0.2653, 0.6434, 0.673], ["Zn", 0.1807, 0.0711, 0.6448], ["Zn", 0.3992, 0.0186, 0.3543], ["Zn", 0.9435, 0.1267, 0.4527], ["O", 0.6759, 0.2768, 0.2196], ["Zn", 0.8291, 0.4337, 0.8525], ["Zn", 0.9796, 0.4071, 0.7501], ["Zn", 0.3742, 0.1494, 0.7271], ["O", 0.6502, 0.7847, 0.7187], ["O", 0.8462, 0.5704, 0.9041], ["O", 0.4698, 0.6123, 0.3399], ["Zn", 0.9288, 0.4303, 0.6364], ["O", 0.5896, 0.1571, 0.3801], ["Ti", 0.1628, 0.5129, 0.2567], ["Zn", 0.14, 0.882, 0.7967], ["Ti", 0.4346, 0.9985, 0.5265], ["O", 0.2279, 0.9626, 0.6856], ["O", 0.2393, 0.0779, 0.7896], ["O", 0.0647, 0.1655, 0.8691], ["O", 0.8056, 0.2359, 0.304], ["Zn", 0.7495, 0.2906, 0.5504], ["O", 0.363, 0.1878, 0.2111], ["O", 0.0987, 0.1016, 0.589], ["Zn", 0.1326, 0.7421, 0.5784], ["Zn", 0.7651, 0.9512, 0.2323], ["H", 0.7816, 0.4983, 0.2405], ["H", 0.6351, 0.252, 0.1858], ["H", 0.0841, 0.7822, 0.2081], ["H", 0.3368, 0.2593, 0.2091], ["H", 0.0469, 0.1563, 0.9054], ["H", 0.4724, 0.4142, 0.8798], ["H", 0.9417, 0.6168, 0.9166], ["H", 0.8896, 0.9383, 0.8559]]}, "definitions": "The barrier for holes is the channel's valence edge less the insulator's, and that for electrons is the insulator's conduction edge less the channel's. By our own rule, the glass's valence edge passes over one filled level for every 20 anions, which in oxides usually puts it 0.2 to 0.7 eV under the highest, and with nitrogen can put it further. Its conduction edge passes over up to as many empty levels that are spread over fewer than ten atoms.", "run_times": ["r²SCAN and HSE06 on the channel in our DFT code, 2 runs (3 to 12 atoms): 8 to 30 s each on 16 vCPUs (AMD EPYC, Intel Xeon).", "melt, quench and vibrations of the glass with PET-MAD, 6 runs (134 atoms): 3,195 to 3,720 s each on 4 vCPUs (AMD EPYC).", "r²SCAN relaxation of the glass in our DFT code, 6 runs (134 atoms): 201 to 1,244 s each on 16 vCPUs (AMD EPYC).", "levels of the glass in our DFT code, once with HSE06 and twice with dielectric-dependent PBE0, 6 runs (134 atoms): 561 to 861 s each on 16 vCPUs (AMD EPYC).", "melt and quench of the film with PET-MAD, 16 runs (159 atoms): 2,853 to 3,255 s each on 4 vCPUs (AMD EPYC).", "relaxation of the sheet on the film with PET-MAD and D3, 16 runs (195 atoms): 641 to 997 s each on 4 vCPUs (AMD EPYC).", "r²SCAN+rVV10 relaxation of the stack in our DFT code, 16 runs (195 atoms): 71 to 270 s each on 16 vCPUs (AMD EPYC, Intel Xeon)."]}